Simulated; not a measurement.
{"formula": "SrGa2Ge2O8", "space_group": "P2_1/c", "property": "point defect", "of": {"defect": "Sr vacancy"}, "method": {"name": "r²SCAN supercell at one k-point, searched from several starting structures in PBEsol, corrected for its size, and set against HSE06's band edges", "program": "VASP 6.6.1, with our DFT code for the band edges and the permittivity, and pydefect 0.10.1 for the correction", "known_error": "This sort of defect wasn't checked systematically, but donors' levels deeper than 0.1 eV were 0.4 eV from measured ones on average, and anion vacancies' 0.6 eV, and localised holes were up to 0.8 eV too deep; formation energies were 0.5 eV off for Schottky and Frenkel pairs, nearly all in halides, and a like calculation of neutral oxygen vacancies was 0.8 eV off."}, "notes": ["Charges from +4 to −2 were calculated, in a supercell of 104 atoms whose images lie 12.5 Å apart. There, at one mean-value k-point, away from Γ, VASP relaxed 51 defect structures with PBEsol, and then, with r²SCAN, the best at each charge that the defect held. A relaxation stops, often at its first step in the second functional, once it is predicted to gain under 4 meV more in the first or 8 meV in the second, and that gain is counted. One that runs out of steps may have up to 50 meV left. The size correction (after Kumagai and Oba) uses a static permittivity of 7.0 to 7.6 by axis.", "Each charge's spin was chosen at a k-point that splits degenerate levels, and in PBEsol unless another came close there, so a higher one may be the true one. Only the nearest neighbours are listed, so longer bonds may be left out. HSE06 often makes so wide a gap too narrow, by a few tenths of an eV or, in the widest, by over 2 eV, so levels may lie further from one edge or both than is given, and one just inside the true gap may be missed. The edges' error also passes into the formation energies of charged states, and of those with a shallow or localised carrier.", "The remaining notes are on the crystal's structure and ground state.", "The gap in r²SCAN is typically 20 to 30% too narrow, by our tests."], "caution": "Some of these results are doubtful; see the notes after them.", "structure": {"cell": {"a": 8.592, "b": 9.694, "c": 9.214, "beta": 90.51}, "sites": [["Sr", "4e", 0.2499, 0.0869, 0.1152], ["Ga", "4e", 0.069, 0.6934, 0.0532], ["Ga", "4e", 0.4329, 0.0762, 0.7348], ["Ge", "4e", 0.0618, 0.0799, 0.7428], ["Ge", "4e", 0.4411, 0.6986, 0.0575], ["O", "4e", 0.0166, 0.0789, 0.3089], ["O", "4e", 0.0666, 0.6271, 0.6183], ["O", "4e", 0.0697, 0.1976, 0.6001], ["O", "4e", 0.2448, 0.075, 0.8292], ["O", "4e", 0.2614, 0.6348, 0.0022], ["O", "4e", 0.4243, 0.1981, 0.5843], ["O", "4e", 0.433, 0.6296, 0.6174], ["O", "4e", 0.4809, 0.0917, 0.3055]], "relaxed_in": "r²SCAN", "starting_structure": "a measured one from the Crystallography Open Database"}, "values": {"host_band_gap_eV": 5.15, "stable_charges": [2, -1, -2], "further_charges_may_be_stable": true, "transition_levels": [{"charges": "+2/-1", "above_valence_band_eV": null, "below_conduction_band_eV": null}, {"charges": "-1/-2", "above_valence_band_eV": 2.29, "below_conduction_band_eV": 2.85, "kind": "hole localised at the defect"}], "formation_energy_with_fermi_level_at_valence_band_top_eV": {"+2": 4.83, "+1": 5.52, "0": 6.35, "-1": 6.79, "-2": 9.08}, "formation_energy_with_fermi_level_in_mid_gap_eV": 3.93, "growth_for_these_energies": {"favours_the_defect": "most", "chemical_potentials_from_elements_at_0_K_eV": {"Sr": -6.25}, "in_equilibrium_with": ["O₂ gas at 1000 K and 1 bar", "solid Ga₂O₃ from the Materials Project", "solid GeO₂ from the Materials Project"]}, "opposite_growth": {"chemical_potentials_from_elements_at_0_K_eV": {"Sr": -4.28}, "in_equilibrium_with": ["elemental Ge", "solid Sr₂Ga₂GeO₇ from our own calculations", "solid SrGeO₃ from the Materials Project"], "adds_to_formation_energy_eV": 1.97}, "unpaired_electrons": {"+2": 2, "-1": 1, "-2": 0}, "capture_of_a_carrier": {"charge_before": -1, "captures": "electron", "zero_phonon_line_eV": 2.85, "relaxation_energy_eV": 1.19, "mean_phonon_energy_meV": 62, "huang_rhys_factor": 19.3, "classical_barrier_to_nonradiative_capture_eV": 0.58, "emission_peak_if_radiative_eV": 1.66, "emission_width_at_300_K_eV": 0.7}}, "ground_state": {"method": "r²SCAN", "program": "our DFT code", "energy_above_hull_meV_per_atom": 0, "magnetic_order": "none"}, "notes_on_the_results": {"notes": ["Aligned by the mean electrostatic potential, HSE06's valence-band top lies 0.83 eV below r²SCAN's, and its conduction-band bottom 0.37 eV above r²SCAN's, whose gap is 3.94 eV with the supercell's settings. Unless it is said below, a deep level stays put while those edges move, so its depth changes by that edge's shift.", "The level (+2/−1) isn't settled, since if the localised hole comes out too deep, it comes out too near the valence band. The crossing (+2/−2) doesn't depend on that, and lies 1.06 eV above the valence-band top. At the level (−1/−2) the hole is localised on a single O (one with 1 Ga and 1 Ge neighbours). Its energy is taken from the orbital that it empties, in the distorted cell with that orbital filled, since r²SCAN would spread it out, and moves with the valence-band top from r²SCAN to HSE06.", "At a charge of −2, its 7 nearest O (at first 2.58 to 2.70 Å away) move by up to 0.2 Å outwards. At a charge of +2, with two unpaired electrons and 82% of the atoms' spin on four O, one O atom nearby moves 1.1 Å, and then has 1 O at 1.33 Å, while 2 other O atoms move 0.6 to 0.8 Å. At a charge of −1 the defect has the localised hole. 78% of its orbital is on one O, with 7% on another O nearby. The first O's bond to Ge, of 1.74 Å, lengthens by 0.11 Å, and its bond to Ga, of 1.79 Å, lengthens by 0.11 Å. Farther out, one O at 2.82 Å moves most, by 0.21 Å.", "At a charge of 0 it or the atoms near it can rearrange, but the best such structure that was found misses being stable by 0.22 eV where it comes nearest: its 7 nearest O (at first 2.58 to 2.70 Å away) move by up to 0.3 Å outwards and 0.1 Å inwards, and two O have formed a bond of 1.55 Å.", "At a charge of −1 the defect can capture an electron from the conduction-band bottom, which frees 2.85 eV. The atoms then move, by 3.1 amu^½ Å in mass-weighted distance, and give 1.19 eV to phonons, so the emission peaks at 1.66 eV. Of that relaxation, 0.34 eV is the correction for the cell's size, mostly for the ions' polarisation beyond it. The motion and its forces are only those within the cell. By the forces that set off that motion, the phonons' mean energy is 62 meV, and so the Huang–Rhys factor is 19. That makes the band 0.64 eV wide at half its height in the cold, and 0.70 eV at 300 K. The two states' parabolas cross 0.58 eV up, which is the classical barrier to capture without light. Any error in HSE06's gap passes into these energies. Stiff modes rule the phonons' mean energy, so the Huang–Rhys factor is a lower bound. In our tests in GaN, this method's emission peaks were 0.15 to 0.9 eV too low.", "At a charge of +2 and +1 at least one starting structure didn't settle, or rearranged the whole cell, and is left out. At a charge of 0 or above, the vacancy's holes can bond the anions around it in many ways. So further starting structures brought those anions together, or moved one towards the empty site. The most promising new structures, if any, were also relaxed in r²SCAN, and count where it finds them clearly lower. A still lower one isn't ruled out.", "With the Fermi level at the valence-band top, Ga on Sr's site and a distant vacancy of Ga together cost 1.0 eV less, so there this vacancy may turn into such a pair. By this method a hole also traps itself in the perfect crystal, by 0.90 eV, so no more than the rest of its depth binds it to the defect.", "These numbers aren't settled, and are only for information. Counted from the valence-band top, the runs put the level (+2/−1) at 0.65 eV.", "With the Fermi level at the valence-band top, the formation energy is 5.87 eV at a charge of +4. By these runs that charge is never stable, and in a larger cell the defect may not keep it.", "O₂ is taken as no richer than at 1000 K and 1 bar, and all else is at 0 K. With the Fermi level less than 0.61 eV below the conduction-band bottom its energy is below zero, so it would form until it had pushed the Fermi level back."]}, "run_times": {"this_property": ["Our DFT code, r²SCAN single point (52 atoms, 16 k-points): 18 s on 16 vCPUs (AMD EPYC).", "Our DFT code, HSE06 single point (52 atoms, 8 k-points): 2.4 min on 32 vCPUs (AMD EPYC).", "Our DFT code, r²SCAN single point with band energies (52 atoms, 36 k-points, bands at 4 k-points): 25 s on 16 vCPUs (AMD EPYC).", "Our DFT code, r²SCAN DFPT Γ-point phonons, permittivity and Born charges with their ground state (52 atoms, 16 k-points, further k-points of its own for the field's response): 5.2 min on 16 vCPUs (AMD EPYC).", "pydefect, finite-size charge corrections, 49 runs: 2 to 5 s each on 4 vCPUs (AMD EPYC), summing to 1.9 min.", "Its runs, timed or not, include those on the perfect crystal, and any on an element, but not those behind its hull of competing phases."]}}